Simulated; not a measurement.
{"formula": "K6Tl2Sb3", "space_group": "C2/c", "property": "electric field gradients and quadrupole couplings", "method": {"name": "r²SCAN+rVV10", "program": "dft", "known_error": "In our tests on 74 crystals, 83 quadrupole couplings of various elements lay typically 10% from the measured ones, and within 25% four times in five, though small ones can be far off."}, "notes": ["The gradients are for atoms at rest. Vzz is the tensor's principal value of largest size. A coupling is the size of eQVzz/h, for the isotope's tabulated quadrupole moment Q (Stone, IAEA, INDC(NDS)-0833, 2021). A site's number counts its element's sites in the structure's order.", "Spin–orbit coupling is left out, which can move the gradients at and beside Tl and Sb. In our tests it moved some heavy elements' by next to nothing, and Bi's in Bi₂Se₃ by over half.", "We haven't compared a gradient at Tl1 and Tl2 with measurement, so the known error doesn't cover it."], "caution": "Some of these results are doubtful; see the notes after them.", "structure": {"cell": {"a": 9.911, "b": 16.998, "c": 19.651, "beta": 104.18}, "sites": [["K", "4e", 0, 0.0244, 0.25], ["K", "4e", 0, 0.7982, 0.25], ["K", "8f", 0.0328, 0.0944, 0.4452], ["K", "8f", 0.0558, 0.2726, 0.9462], ["K", "8f", 0.0891, 0.4252, 0.4466], ["K", "8f", 0.1675, 0.2445, 0.3217], ["K", "8f", 0.171, 0.4159, 0.8234], ["Tl", "8f", 0.1455, 0.4146, 0.2275], ["Tl", "8f", 0.2104, 0.0849, 0.9317], ["Sb", "8f", 0.1215, 0.0889, 0.6304], ["Sb", "8f", 0.1579, 0.2709, 0.1351], ["Sb", "8f", 0.1667, 0.4386, 0.6382]], "relaxed_in": "r²SCAN+rVV10", "starting_structure": "a measured one from the Crystallography Open Database"}, "values": {"sites": {"K1": {"Vzz_1e21_V_per_m2": 2.23, "asymmetry": 0.91, "isotope": "39K", "quadrupole_coupling_size_MHz": 3.25, "highest_NQR_line_MHz": 1.84}, "K2": {"Vzz_1e21_V_per_m2": 2.27, "asymmetry": 0.56, "isotope": "39K", "quadrupole_coupling_size_MHz": 3.31, "highest_NQR_line_MHz": 1.74}, "K3": {"Vzz_1e21_V_per_m2": 0.86, "asymmetry": 0.77, "isotope": "39K", "quadrupole_coupling_size_MHz": 1.25, "highest_NQR_line_MHz": 0.682}, "K4": {"Vzz_1e21_V_per_m2": -0.85, "asymmetry": 0.51, "isotope": "39K", "quadrupole_coupling_size_MHz": 1.24, "highest_NQR_line_MHz": 0.649}, "K5": {"Vzz_1e21_V_per_m2": 0.93, "asymmetry": 0.39, "isotope": "39K", "quadrupole_coupling_size_MHz": 1.36, "highest_NQR_line_MHz": 0.695}, "K6": {"Vzz_1e21_V_per_m2": 1.31, "asymmetry": 0.64, "isotope": "39K", "quadrupole_coupling_size_MHz": 1.91, "highest_NQR_line_MHz": 1.02}, "K7": {"Vzz_1e21_V_per_m2": 1.18, "asymmetry": 0.58, "isotope": "39K", "quadrupole_coupling_size_MHz": 1.71, "highest_NQR_line_MHz": 0.904}, "Tl1": {"Vzz_1e21_V_per_m2": 6.19, "asymmetry": 0.75}, "Tl2": {"Vzz_1e21_V_per_m2": 6.55, "asymmetry": 0.17}, "Sb1": {"Vzz_1e21_V_per_m2": 32.7, "asymmetry": 0.3, "Vzz_axis": "towards a neighbouring Tl", "isotope": "121Sb", "quadrupole_coupling_size_MHz": 429, "highest_NQR_line_MHz": 127}, "Sb2": {"Vzz_1e21_V_per_m2": 19.8, "asymmetry": 0.96, "Vzz_axis": "towards a neighbouring Tl", "isotope": "121Sb", "quadrupole_coupling_size_MHz": 260, "highest_NQR_line_MHz": 69.1}, "Sb3": {"Vzz_1e21_V_per_m2": -22.3, "asymmetry": 0.8, "Vzz_axis": "at 89° to its shortest bond (to Tl)", "isotope": "121Sb", "quadrupole_coupling_size_MHz": 293, "highest_NQR_line_MHz": 80.1}}}, "ground_state": {"method": "r²SCAN+rVV10", "program": "dft", "energy_above_hull_meV_per_atom": 0, "magnetic_order": "none"}, "notes_on_the_results": {"notes": ["By Löwdin's projections, Sb1's p orbital along the axis of Vzz holds 1.09 electrons, and the two across it 1.59 each on average; Sb2's p orbital along the axis of Vzz holds 1.23 electrons, and the two across it 1.51 each on average; Sb3's p orbital along the axis of Vzz holds 1.64 electrons, and the two across it 1.31 each on average. These counts move charge from anions to cations, so they compare only between sites with like neighbours, and to about 0.03 electron. In our tests such counts followed large changes of a gradient, but not always those of about 10%.", "Where the asymmetry is near 1, Vzz's sign and axis say little.", "The remaining notes are on the crystal's structure and ground state.", "The ground state's band edges weren't searched for again with spin–orbit coupling, so its gap with that may be too wide.", "In r²SCAN+rVV10, a gap as narrow as this crystal's is often half the real one, or less."]}, "run_times": {"this_property": ["r²SCAN+rVV10 single point with electric field gradients (44 atoms, 32 k-points): 56 s on 16 vCPUs (AMD EPYC).", "r²SCAN+rVV10 single point (44 atoms, 32 k-points): 78 s on 16 vCPUs (AMD EPYC).", "Together these used 36 vCPU-minutes."]}}